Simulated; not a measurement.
{"formula": "Ca2LaTaO6", "space_group": "Pc", "property": "relaxed structure and formation energy", "method": {"name": "r²SCAN", "program": "dft", "known_error": "On oxides and halides in our tests, it missed measured formation enthalpies by 0.07 eV per atom and volumes by 1% on average. Its competing phases and elements may have used any of our builds. Put on one zero, their energies agreed within 0.13 meV per atom in nine of ten, but about one magnetic run in fifty ended in another state."}, "notes": ["A learned potential took the relaxation's first steps, and DFT finished it. No distortion of lower symmetry was looked for, except any that an order of spins or orbitals brings, so the crystal may be unstable against one.", "The values with spin–orbit coupling rest on a further run, with no atom moved. All the others leave it out.", "The hull is built from a list of measured and predicted phases of these elements, in the same method. Most of those were relaxed by a learned potential and then loosely by DFT, which in a few left the potential's cell as it was.", "In our tests the cohesive energies of 22 transition metals missed by 0.4 eV per atom on average, and a compound carries its elements' errors in proportion.", "A label such as Ca1 counts that element's sites, in the structure's order.", "Our list of phases has no other structure of this formula, so none was compared.", "The relaxed crystal is itself among the listed phases, one from the Materials Project.", "In a wide-gap oxide of Ti, V, Nb, Ta, Mo or W, the gap in r²SCAN is typically 0 to 15% below the measured edge of absorption, by our tests."], "values": {"formation_energy_eV_per_atom": -3.447, "energy_above_hull_meV_per_atom": 0, "cohesive_energy_eV_per_atom": 6.76, "band_gap_eV": 4.56, "gap_is_direct": false, "least_direct_gap_eV": 4.72, "density_g_per_cm3": 6.04, "volume_Å3_per_atom": 13.64, "magnetic_order": "none", "formation_energy_with_spin_orbit_eV_per_atom": -3.446, "band_gap_with_spin_orbit_eV": 4.53, "least_direct_gap_with_spin_orbit_eV": 4.69, "dimensions_of_bonding": 3, "is_polar": true, "nearest_neighbours_Å": {"Ta–O": 1.98, "Ca–O": 2.26, "La–O": 2.36}, "neighbours": {"Ca1": "8 O at 2.34 to 3.03 Å [1 more O at 3.46 Å]", "Ca2": "6 O at 2.26 to 2.34 Å [CaO₆ octahedron, angles 85 to 95°]", "La": "8 O at 2.36 to 3.00 Å [1 more O at 3.45 Å]", "Ta": "6 O at 1.98 to 2.01 Å [TaO₆ octahedron]", "O1": "1 Ta at 1.98 Å, 3 Ca (1 at 2.26, 1 at 2.72 and 1 at 2.86 Å) and 1 La at 2.39 Å", "O2": "1 Ta at 1.98 Å, 2 Ca at 2.30 and 2.37 Å and 2 La at 2.76 and 2.84 Å", "O3": "1 Ta at 2.00 Å, 3 Ca (1 at 2.31, 1 at 2.62 and 1 at 3.03 Å) and 1 La at 2.39 Å", "O4 and O5": "1 Ta at 1.99 to 2.01 Å, 2 Ca at 2.33 to 2.43 Å and 1 La at 2.36 to 2.48 Å", "O6": "1 Ta at 2.01 Å, 2 Ca at 2.34 and 2.40 Å and 2 La at 2.66 and 3.00 Å"}, "shortest_distances_of_other_pairs_Å": {"Ca–Ca": 3.3, "Ca–La": 3.32, "Ca–Ta": 3.35, "La–Ta": 3.36}, "lowest_mixture_of_other_formulas": [{"formula": "Ca4Ta2O9", "space_group": "P2_1/c", "share_of_atoms": 0.5, "formation_energy_eV_per_atom": -3.342, "structure_is_from": "the Materials Project"}, {"formula": "La3TaO7", "space_group": "Cmcm", "share_of_atoms": 0.367, "formation_energy_eV_per_atom": -3.646, "structure_is_from": "the Materials Project"}, {"formula": "CaO", "space_group": "Fm-3m", "share_of_atoms": 0.133, "formation_energy_eV_per_atom": -3.219, "structure_is_from": "the Materials Project"}], "energy_above_that_mixture_meV_per_atom": -9}, "structure": {"cell": {"a": 5.661, "b": 5.901, "c": 9.926, "beta": 124.64}, "sites": [["Ca", "2a", 0, 0.1954, 0], ["Ca", "2a", 0.2287, 0.2478, 0.7458], ["La", "2a", 0.4611, 0.3029, 0.4909], ["Ta", "2a", 0.7268, 0.2476, 0.2435], ["O", "2a", 0.0669, 0.068, 0.2984], ["O", "2a", 0.3899, 0.4278, 0.1931], ["O", "2a", 0.4829, 0.0307, 0.6759], ["O", "2a", 0.6167, 0.2979, 0.0162], ["O", "2a", 0.8459, 0.1951, 0.4742], ["O", "2a", 0.9691, 0.4708, 0.8132]], "relaxed_in": "r²SCAN", "before_relaxation": {"source": "a calculated one from the Materials Project", "space_group": "Pc", "cell": {"a": 5.665, "b": 5.914, "c": 9.927, "beta": 124.61}, "sites": [["Ca", "2a", 0, 0.1955, 0], ["Ca", "2a", 0.2291, 0.2475, 0.7452], ["La", "2a", 0.4613, 0.3042, 0.4902], ["Ta", "2a", 0.7275, 0.2474, 0.2432], ["O", "2a", 0.069, 0.0704, 0.2974], ["O", "2a", 0.3907, 0.4275, 0.1932], ["O", "2a", 0.4855, 0.0319, 0.6754], ["O", "2a", 0.6161, 0.2991, 0.0155], ["O", "2a", 0.8454, 0.1946, 0.4738], ["O", "2a", 0.9698, 0.4706, 0.8131]]}}, "notes_on_the_results": {"notes": ["Through its 8 O, Ca1 shares faces with 1 Ca and 1 Ta, edges with 2 Ca, 4 La and 2 Ta, and corners with 5 Ca, 2 La and 1 Ta. Through its 6 O, Ca2 shares faces with 1 Ca and 1 La, edges with 2 Ca and 2 La, and corners with 1 Ca (Ca–O–Ca 111°), 1 La and 6 Ta. Through its 8 O, La shares faces with 1 Ca and 1 Ta, edges with 6 Ca and 2 Ta, and corners with 3 Ca, 4 La and 1 Ta. Through its 6 O, Ta shares faces with 1 Ca and 1 La, edges with 2 Ca and 2 La, and corners with 7 Ca and 1 La.", "The formation energy is relative to fcc Ca, double hcp La, bcc Ta and O₂ molecules.", "No moments survive from a start with parallel spins.", "The band gap is indirect, from a point near k = (0.06, 0.5, 0.14) to Γ. The least direct gap lies at Γ. Here k is in the reciprocal axes of the conventional cell."]}, "run_times": {"relaxation_and_ground_state": ["The learned potential PET-MAD, first guess at the structure, which DFT may not use (20 atoms): 13 s on 4 vCPUs (AMD EPYC).", "r²SCAN single point, 3 runs (20 atoms): from 10 s (24 k-points) to 58 s (150 k-points) on 4 vCPUs (Intel Xeon), summing to 89 s.", "r²SCAN relaxation (20 atoms, 36 k-points, 5 steps): 26 s on 4 vCPUs (Intel Xeon 6975P-C).", "r²SCAN single point with band energies, 3 runs (20 atoms, 36 k-points): from 13 s (bands at 10 k-points) to 2.9 min (bands at 97 k-points) on 4 vCPUs, summing to 3.5 min.", "r²SCAN+SOC single point with band energies (20 atoms, 24 k-points, bands at 15 k-points): 2.3 min on 4 vCPUs (Intel Xeon Platinum 8488C).", "Together these used 32 vCPU-minutes."]}}